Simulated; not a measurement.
{"series": "the step the N vacancy + H₂ → 2 H on its cations, in a cell of charge +1, at the N vacancy of GaN in a stack of Si₃N₄ on the polar faces of GaN, by its depth at interface 1, the Ga face, (0001), of GaN under Si₃N₄", "what_changes": "its depth, and with it the local bonds and strain, which differ from site to site", "about": "These values are gathered from the members' own records, and the series may have further members that aren't given here. A pair of members is compared in the methods that have both. The methods disagree on it if two put it in opposite orders, each by more than any stated margin, and it's otherwise too close to tell if one is within that margin. Signs are counted likewise. A percentage is null where the mean size is within the margin. Agreement between methods doesn't show that they're right.", "quantities": [{"quantity": "the barrier from the start, in eV", "methods_and_checks": ["Plane-wave PAW DFT, with waves that fade out about a cutoff of 510 eV and end at 561, the one k-point (¼, ¼, ¼) and 0.01 eV of Gaussian smearing. A learned potential proposed each route, and r²SCAN and HSE06 each relaxed its ends and its elastic band, unless a member's note says otherwise. The other hybrids are single points on HSE06's path, and the other functionals on r²SCAN's. Each member has its own lowest route, so the partner atoms can differ, as well as what the series changes. A route has a start and an end. Each is this route's own local minimum, with the reactants or the products side by side, and their lowest form can lie well under it. Against 10 measured activation energies of H₂'s reaction with dangling bonds and of the H's loss, with zero-point terms, HSE06 was 0.35 eV off on average (16% of their size). That missed our marks, but beat predicting no change between like cases. The others' mean misses were: HISS 0.36 eV (17%), r²SCAN 0.39 eV (18%). At the Si and Ge of a channel, its barriers counted from H₂ in the gas were on average 0.33 eV too low (21%), and its energies to free an H atom 0.48 eV too high (18%). Some of the measured barriers count from H₂ dissolved in the oxide, which could move that first error by 0.1 eV (6%) either way. Those are all in Si, SiGe, SiC or SiO₂, and no other material's, passivant's or step's energy was checked."], "members": [{"member": "at a depth of 1.4 Å (N133, which was bonded to four Ga)", "note": "In HSE06 and r²SCAN the start lies under 0.03 eV below the top, and so is hardly a minimum.", "HSE06": 0.03, "HISS": 0.02, "r²SCAN": 0.01}, {"member": "at a depth of 3.9 Å (N104, which was bonded to four Ga)", "HSE06": 0.18, "HISS": 0.19, "r²SCAN": 0.12}, {"member": "at a depth of 6.5 Å (N71, which was bonded to four Ga)", "note": "In HSE06 and r²SCAN the start's H₂ is stretched, so it is bound to the site and not free. In HSE06 the start lies under 0.03 eV below the top, and so is hardly a minimum. In r²SCAN the program warned that the band's barrier is doubtful. In r²SCAN no point of the path is higher than its start, which stands for the top.", "HSE06": 0.03, "HISS": 0.04, "r²SCAN": 0.0}], "agreement": {"margin": 0.05, "all methods": {"on_each_member's_sign": {"agree": 1, "disagree": 0, "too_close_to_tell": 2}, "on_each_pair's_order": {"agree": 2, "disagree": 0, "too_close_to_tell": 1}}, "HISS against HSE06": {"on_each_member's_sign": {"agree": 1, "disagree": 0, "too_close_to_tell": 2}, "on_each_pair's_order": {"agree": 2, "disagree": 0, "too_close_to_tell": 1}, "mean_difference": 0.00333, "mean_absolute_difference_as_percent_of_the_mean_size": 12.5, "mean_absolute_difference_in_changes_between_members_as_percent_of_their_mean_size": 13.3}, "r²SCAN against HSE06": {"on_each_member's_sign": {"agree": 1, "disagree": 0, "too_close_to_tell": 2}, "on_each_pair's_order": {"agree": 2, "disagree": 0, "too_close_to_tell": 1}, "mean_difference": -0.0367, "mean_absolute_difference_as_percent_of_the_mean_size": 45.8, "mean_absolute_difference_in_changes_between_members_as_percent_of_their_mean_size": 26.7}}}, {"quantity": "the reverse barrier, in eV", "methods_and_checks": ["Plane-wave PAW DFT, with waves that fade out about a cutoff of 510 eV and end at 561, the one k-point (¼, ¼, ¼) and 0.01 eV of Gaussian smearing. A learned potential proposed each route, and r²SCAN and HSE06 each relaxed its ends and its elastic band, unless a member's note says otherwise. The other hybrids are single points on HSE06's path, and the other functionals on r²SCAN's. Each member has its own lowest route, so the partner atoms can differ, as well as what the series changes. A route has a start and an end. Each is this route's own local minimum, with the reactants or the products side by side, and their lowest form can lie well under it. Against 10 measured activation energies of H₂'s reaction with dangling bonds and of the H's loss, with zero-point terms, HSE06 was 0.35 eV off on average (16% of their size). That missed our marks, but beat predicting no change between like cases. The others' mean misses were: HISS 0.36 eV (17%), r²SCAN 0.39 eV (18%). At the Si and Ge of a channel, its barriers counted from H₂ in the gas were on average 0.33 eV too low (21%), and its energies to free an H atom 0.48 eV too high (18%). Some of the measured barriers count from H₂ dissolved in the oxide, which could move that first error by 0.1 eV (6%) either way. Those are all in Si, SiGe, SiC or SiO₂, and no other material's, passivant's or step's energy was checked."], "members": [{"member": "at a depth of 1.4 Å (N133, which was bonded to four Ga)", "note": "In HSE06 and r²SCAN the start lies under 0.03 eV below the top, and so is hardly a minimum.", "HSE06": 1.96, "HISS": 2.2, "r²SCAN": 1.98}, {"member": "at a depth of 3.9 Å (N104, which was bonded to four Ga)", "HSE06": 2.16, "HISS": 2.44, "r²SCAN": 2.15}, {"member": "at a depth of 6.5 Å (N71, which was bonded to four Ga)", "note": "In HSE06 and r²SCAN the start's H₂ is stretched, so it is bound to the site and not free. In HSE06 the start lies under 0.03 eV below the top, and so is hardly a minimum. In r²SCAN the program warned that the band's barrier is doubtful. In r²SCAN no point of the path is higher than its start, which stands for the top.", "HSE06": 1.86, "HISS": 2.08, "r²SCAN": 1.86}], "agreement": {"margin": 0.05, "all methods": {"on_each_member's_sign": {"agree": 3, "disagree": 0}, "on_each_pair's_order": {"agree": 3, "disagree": 0}}, "HISS against HSE06": {"on_each_member's_sign": {"agree": 3, "disagree": 0}, "on_each_pair's_order": {"agree": 3, "disagree": 0}, "mean_difference": 0.247, "mean_absolute_difference_as_percent_of_the_mean_size": 12.4, "mean_absolute_difference_in_changes_between_members_as_percent_of_their_mean_size": 20.0}, "r²SCAN against HSE06": {"on_each_member's_sign": {"agree": 3, "disagree": 0}, "on_each_pair's_order": {"agree": 3, "disagree": 0}, "mean_difference": 0.00333, "mean_absolute_difference_as_percent_of_the_mean_size": 0.5, "mean_absolute_difference_in_changes_between_members_as_percent_of_their_mean_size": 10.0}}}, {"quantity": "the reaction energy, in eV", "methods_and_checks": ["Plane-wave PAW DFT, with waves that fade out about a cutoff of 510 eV and end at 561, the one k-point (¼, ¼, ¼) and 0.01 eV of Gaussian smearing. A learned potential proposed each route, and r²SCAN and HSE06 each relaxed its ends and its elastic band, unless a member's note says otherwise. The other hybrids are single points on HSE06's path, and the other functionals on r²SCAN's. Each member has its own lowest route, so the partner atoms can differ, as well as what the series changes. A route has a start and an end. Each is this route's own local minimum, with the reactants or the products side by side, and their lowest form can lie well under it. Against 10 measured activation energies of H₂'s reaction with dangling bonds and of the H's loss, with zero-point terms, HSE06 was 0.35 eV off on average (16% of their size). That missed our marks, but beat predicting no change between like cases. The others' mean misses were: HISS 0.36 eV (17%), r²SCAN 0.39 eV (18%). At the Si and Ge of a channel, its barriers counted from H₂ in the gas were on average 0.33 eV too low (21%), and its energies to free an H atom 0.48 eV too high (18%). Some of the measured barriers count from H₂ dissolved in the oxide, which could move that first error by 0.1 eV (6%) either way. Those are all in Si, SiGe, SiC or SiO₂, and no other material's, passivant's or step's energy was checked."], "members": [{"member": "at a depth of 1.4 Å (N133, which was bonded to four Ga)", "note": "In HSE06 and r²SCAN the start lies under 0.03 eV below the top, and so is hardly a minimum.", "HSE06": -1.93, "HISS": -2.18, "r²SCAN": -1.97}, {"member": "at a depth of 3.9 Å (N104, which was bonded to four Ga)", "HSE06": -1.98, "HISS": -2.24, "r²SCAN": -2.02}, {"member": "at a depth of 6.5 Å (N71, which was bonded to four Ga)", "note": "In HSE06 and r²SCAN the start's H₂ is stretched, so it is bound to the site and not free. In HSE06 the start lies under 0.03 eV below the top, and so is hardly a minimum. In r²SCAN the program warned that the band's barrier is doubtful. In r²SCAN no point of the path is higher than its start, which stands for the top.", "HSE06": -1.83, "HISS": -2.04, "r²SCAN": -1.86}], "agreement": {"margin": 0.05, "all methods": {"on_each_member's_sign": {"agree": 3, "disagree": 0}, "on_each_pair's_order": {"agree": 2, "disagree": 0, "too_close_to_tell": 1}}, "HISS against HSE06": {"on_each_member's_sign": {"agree": 3, "disagree": 0}, "on_each_pair's_order": {"agree": 2, "disagree": 0, "too_close_to_tell": 1}, "mean_difference": -0.24, "mean_absolute_difference_as_percent_of_the_mean_size": 12.5, "mean_absolute_difference_in_changes_between_members_as_percent_of_their_mean_size": 33.3}, "r²SCAN against HSE06": {"on_each_member's_sign": {"agree": 3, "disagree": 0}, "on_each_pair's_order": {"agree": 2, "disagree": 0, "too_close_to_tell": 1}, "mean_difference": -0.0367, "mean_absolute_difference_as_percent_of_the_mean_size": 1.9, "mean_absolute_difference_in_changes_between_members_as_percent_of_their_mean_size": 6.7}}}]}